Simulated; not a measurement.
{"material": "amorphous Si₄₃H₃₆N₂₁ at 2.066 g/cm³", "family": "covalent amorphous films", "design": {"base": "Si", "second": "H", "second_percent": 36, "third": "N", "third_percent": 21, "fourth": null, "fourth_percent": 0, "packing": 88}, "nominal_atomic_percent": {"H": 36.0, "N": 21.0, "Si": 43.0}, "method": "One cell of this glass, which learned potentials quenched from the melt and DFT then relaxed. One cell's values scatter about the glass's. Springs hindered gas molecules from forming while it was hot, and where there is Si they also hinder any O from bonding to C or H. The density is an input. So fast a quench leaves far more dangling bonds than a real film has, and the composition may really crystallise or unmix. VASP then calculated the cells in r²SCAN+rVV10 at one k-point, without spin. A cell counts as relaxed if no force is over 0.15 eV/Å. A learned potential proposes how the ions follow a strain or a field, and directions in which it slides are pinned. That can leave one cell's modulus a fifth too high. The moduli are Voigt's averages, an upper bound. Neighbours are counted within 0.4 Å of the sum of their covalent radii but not across four-membered rings, and their means are over the atoms other than hydrogen. The mean bond length averages each kind of bond's median, and leaves out bonds to hydrogen. The formation energy is from the elements' crystals and molecules, whose runs had their own cutoff and k-meshes, with no correction. The electrons' responses are plain r²SCAN's. The spectrum is of independent electrons on a finer mesh, with the empty bands raised by HSE06's shift. The index is at 633 nm, from ε∞ in a finite field, with that spectrum's dispersion. A defect's absorption can pull a cell's index below √ε∞.", "check_against_measurements": {"summary": "Against measurements on deposited films, at their measured densities, this method's mean error, and its root-mean-square error in a change, were: Young's modulus 15% high and 31% (9 cases, and 4 with no value); index 31% high and 76% (10 cases, and 7 with no value); dielectric constant κ 4% low and 23% (13 cases, and 1 with no value). Over amorphous materials of all sorts, they were 1% high and 2% for 50 bond lengths, and 1% high and 13% for 53 coordination numbers. The index did no better than predicting no change. No formation energy or thermal conductivity was compared.", "properties": {"Young's modulus": {"bar": "missed, with an error in a change of 31%, against a bar of 22% and 143% for predicting no change", "least_change_taken_as_resolved": "37%"}, "dielectric constant κ": {"bar": "missed, with an error in a change of 23%, against a bar of 15% and 40% for predicting no change", "least_change_taken_as_resolved": "27%"}, "mean bond length": {"bar": "missed, with an error in a change of 2.7% among films, against a bar of 2% and 22% for predicting no change", "least_change_taken_as_resolved": "4%"}, "mean coordination number": {"bar": "missed, with an error in a change of 13% (15% among films), against a bar of 10% and 69% for predicting no change", "least_change_taken_as_resolved": "17%"}}, "failed": {"refractive index": "an error in a change of 76%, against a bar of 3.5% and 18% for predicting no change"}}, "atoms_in_the_cell": {"H": 48, "N": 28, "Si": 57}, "density_g_per_cm3": 2.066, "youngs_modulus_gpa": 78.217, "mean_coordination": 3.671, "mean_bond_length_angstrom": 1.973, "formation_energy_ev_per_atom": -0.333, "pressure_gpa": 2.179, "static_dielectric_constant": 7.405, "refractive_index": 2.456, "bulk_modulus_gpa": 51.508, "shear_modulus_gpa": 31.364, "electronic_dielectric_constant": 5.359, "hse06_gap_between_levels_at_gamma_ev": 1.77, "failures": [], "structure_from_the_learned_potential": {"cubic_cell_side_angstrom": 11.795, "positions_angstrom": {"H": [[11.429, 9.903, 0.451], [11.107, 1.999, 1.02], [7.089, 4.405, 2.998], [9.635, 5.577, 6.087], [10.707, 4.161, 3.864], [6.6, 9.953, 8.308], [6.24, 7.783, 8.234], [9.506, 7.969, 4.206], [4.561, 1.658, 6.73], [5.01, 3.678, 5.987], [0.184, 6.003, 4.403], [10.041, 9.108, 2.573], [7.847, 7.309, 2.949], [4.392, 8.135, 6.468], [7.411, 8.948, 6.547], [2.038, 5.813, 11.542], [8.889, 11.054, 11.716], [3.211, 5.019, 7.977], [10.09, 1.029, 11.249], [8.972, 8.274, 0.73], [7.614, 0.441, 4.942], [1.201, 6.107, 9.337], [4.216, 7.188, 8.681], [10.611, 11.418, 2.197], [5.258, 5.803, 5.955], [6.757, 3.724, 6.914], [0.853, 3.059, 8.445], [10.218, 7.244, 5.497], [6.28, 5.772, 9.485], [1.488, 7.601, 10.657], [11.061, 7.596, 11.526], [6.907, 6.326, 0.734], [2.206, 6.626, 5.544], [6.997, 1.12, 10.921], [7.467, 5.002, 5.355], [9.318, 1.495, 1.395], [0.123, 4.621, 10.613], [4.795, 4.384, 11.737], [9.099, 5.688, 1.465], [4.4, 5.531, 10.0], [7.759, 4.197, 0.082], [3.18, 11.485, 10.309], [8.983, 3.667, 2.312], [7.514, 11.194, 6.8], [9.459, 3.31, 10.748], [11.194, 11.364, 9.726], [11.512, 7.607, 2.953], [6.189, 9.417, 10.324]], "N": [[4.075, 9.812, 8.477], [7.725, 2.536, 8.927], [9.653, 4.659, 8.548], [0.577, 1.199, 6.72], [9.412, 9.102, 10.092], [9.755, 10.765, 4.618], [10.565, 3.254, 6.363], [4.977, 3.252, 8.783], [2.577, 3.679, 10.165], [9.536, 1.835, 4.045], [11.49, 8.165, 8.43], [8.352, 11.577, 9.214], [5.618, 0.525, 8.729], [1.427, 10.695, 8.421], [6.774, 9.946, 10.96], [9.728, 8.073, 5.187], [10.491, 1.953, 8.855], [0.755, 1.675, 10.663], [2.776, 1.37, 8.476], [0.176, 9.575, 6.069], [7.019, 5.245, 9.032], [1.284, 3.617, 0.902], [2.015, 8.011, 7.659], [8.874, 6.374, 10.773], [0.257, 5.653, 6.985], [9.654, 9.864, 7.377], [9.539, 0.737, 6.672], [8.796, 7.277, 8.116]], "Si": [[8.761, 11.301, 7.575], [3.792, 4.441, 9.223], [7.462, 10.904, 2.374], [2.943, 11.066, 5.514], [4.47, 9.758, 2.039], [2.204, 3.661, 4.469], [4.997, 1.103, 4.187], [6.586, 7.504, 3.722], [4.482, 3.331, 4.662], [1.158, 5.595, 5.445], [9.632, 7.853, 11.275], [3.717, 8.234, 7.781], [8.132, 5.596, 0.348], [4.533, 3.442, 1.063], [6.048, 10.686, 0.543], [1.385, 11.771, 3.82], [10.803, 1.76, 7.2], [1.465, 4.513, 11.22], [1.048, 8.264, 2.868], [9.329, 3.119, 9.298], [5.437, 10.756, 7.944], [4.453, 1.704, 8.189], [1.686, 0.147, 1.572], [9.841, 8.59, 8.501], [10.272, 9.586, 5.767], [2.306, 8.715, 11.163], [9.681, 10.501, 2.892], [0.892, 1.8, 5.052], [6.643, 6.199, 5.616], [1.289, 9.663, 4.751], [4.906, 6.506, 2.507], [11.046, 0.965, 10.141], [5.222, 11.004, 5.562], [7.141, 1.004, 9.459], [2.609, 6.564, 2.436], [0.711, 2.017, 0.588], [2.42, 4.164, 2.103], [6.675, 1.281, 2.596], [9.073, 0.514, 5.042], [10.733, 2.915, 4.656], [1.02, 9.763, 1.001], [5.615, 4.323, 2.866], [1.728, 2.396, 9.41], [5.268, 1.21, 0.747], [8.752, 2.232, 2.545], [7.337, 7.654, 7.236], [2.771, 10.313, 9.523], [8.61, 5.912, 9.139], [8.381, 10.407, 10.498], [1.869, 0.27, 7.393], [6.603, 3.713, 8.368], [0.793, 6.838, 8.139], [6.041, 9.712, 3.779], [3.841, 0.218, 2.308], [10.482, 4.829, 7.022], [3.893, 7.821, 0.855], [0.81, 9.272, 7.642]]}}, "structure_relaxed_by_dft": {"cubic_cell_side_angstrom": 11.795, "positions_angstrom": {"H": [[11.431, 9.918, 0.464], [11.1, 1.973, 0.984], [7.118, 4.404, 3.007], [9.618, 5.614, 6.105], [10.732, 4.167, 3.864], [6.623, 9.965, 8.259], [6.247, 7.806, 8.223], [9.163, 7.961, 4.35], [4.577, 1.677, 6.701], [5.074, 3.68, 5.964], [0.223, 6.039, 4.437], [10.055, 9.113, 2.602], [7.82, 7.292, 3.012], [4.4, 8.181, 6.428], [7.453, 8.923, 6.523], [1.998, 5.824, 11.535], [8.905, 11.055, 11.734], [3.186, 4.98, 7.949], [10.111, 0.973, 11.236], [9.033, 8.319, 0.764], [7.561, 0.473, 4.937], [1.214, 6.092, 9.371], [4.254, 7.158, 8.616], [10.606, 11.427, 2.229], [5.23, 5.788, 6.015], [6.78, 3.771, 6.944], [0.868, 3.057, 8.425], [10.365, 7.253, 5.248], [6.275, 5.758, 9.584], [1.469, 7.603, 10.644], [11.108, 7.582, 11.523], [6.84, 6.344, 0.682], [2.254, 6.569, 5.609], [7.063, 1.066, 10.939], [7.441, 4.982, 5.341], [9.367, 1.497, 1.374], [0.109, 4.577, 10.587], [4.736, 4.424, 11.752], [9.022, 5.728, 1.521], [4.375, 5.557, 9.969], [7.766, 4.204, 0.097], [3.21, 11.483, 10.306], [9.033, 3.667, 2.288], [7.505, 11.173, 6.781], [9.489, 3.297, 10.795], [11.214, 11.358, 9.636], [11.509, 7.694, 2.994], [6.219, 9.435, 10.273]], "N": [[4.094, 9.801, 8.47], [7.73, 2.544, 8.964], [9.631, 4.669, 8.572], [0.547, 1.185, 6.71], [9.438, 9.101, 10.105], [9.7, 10.762, 4.637], [10.535, 3.271, 6.366], [4.979, 3.257, 8.785], [2.578, 3.68, 10.164], [9.507, 1.856, 4.049], [11.493, 8.141, 8.451], [8.362, 11.569, 9.207], [5.638, 0.534, 8.703], [1.455, 10.68, 8.393], [6.794, 9.948, 10.937], [9.754, 8.053, 5.164], [10.496, 1.967, 8.858], [0.77, 1.65, 10.641], [2.784, 1.37, 8.435], [0.144, 9.496, 6.082], [7.012, 5.249, 9.104], [1.293, 3.589, 0.889], [2.021, 7.992, 7.673], [8.88, 6.396, 10.807], [0.252, 5.635, 7.013], [9.651, 9.858, 7.384], [9.506, 0.75, 6.672], [8.787, 7.282, 8.147]], "Si": [[8.753, 11.29, 7.567], [3.782, 4.44, 9.209], [7.447, 10.9, 2.358], [2.912, 11.093, 5.443], [4.487, 9.782, 2.037], [2.202, 3.634, 4.489], [5.019, 1.119, 4.132], [6.542, 7.505, 3.762], [4.507, 3.339, 4.65], [1.169, 5.573, 5.486], [9.672, 7.864, 11.302], [3.728, 8.228, 7.755], [8.099, 5.621, 0.364], [4.55, 3.441, 1.061], [6.042, 10.678, 0.511], [1.263, 11.733, 3.83], [10.778, 1.769, 7.197], [1.45, 4.502, 11.215], [1.083, 8.273, 2.875], [9.337, 3.126, 9.335], [5.447, 10.762, 7.917], [4.467, 1.714, 8.165], [1.696, 0.143, 1.61], [9.849, 8.588, 8.513], [10.246, 9.566, 5.765], [2.301, 8.712, 11.142], [9.663, 10.5, 2.905], [0.868, 1.782, 5.042], [6.615, 6.17, 5.643], [1.271, 9.644, 4.786], [4.915, 6.513, 2.493], [11.059, 0.943, 10.114], [5.203, 11.048, 5.549], [7.156, 0.997, 9.473], [2.587, 6.531, 2.428], [0.719, 1.982, 0.577], [2.421, 4.124, 2.112], [6.69, 1.308, 2.521], [9.029, 0.526, 5.039], [10.716, 2.923, 4.664], [1.028, 9.767, 0.995], [5.642, 4.338, 2.847], [1.738, 2.39, 9.399], [5.267, 1.205, 0.691], [8.767, 2.233, 2.513], [7.351, 7.639, 7.238], [2.791, 10.311, 9.512], [8.599, 5.924, 9.181], [8.41, 10.41, 10.506], [1.868, 0.266, 7.36], [6.614, 3.727, 8.403], [0.806, 6.819, 8.167], [6.032, 9.733, 3.804], [3.871, 0.245, 2.262], [10.452, 4.844, 7.038], [3.838, 7.828, 0.894], [0.807, 9.245, 7.65]]}}, "run_times": ["melt and quenches on learned NEPs in LAMMPS, and an anneal on PET-MAD-S 1.6, 6 runs (133 to 134 atoms): 3,921 to 7,629 s each on 4 vCPUs (AMD EPYC, Intel Xeon).", "r²SCAN+rVV10 relaxation in VASP, 6 runs (133 to 134 atoms): 614 to 2,273 s each on 16 vCPUs (AMD EPYC).", "r²SCAN response to a field in VASP, 4 runs (133 to 134 atoms): 770 to 3,996 s each on 16 vCPUs (AMD EPYC, Intel Xeon).", "r²SCAN+rVV10 force constants in VASP, 4 runs (133 to 134 atoms): 616 to 1,316 s each on 16 vCPUs (AMD EPYC, Intel Xeon).", "r²SCAN+rVV10 elastic constants in VASP, 6 runs (133 to 134 atoms): 1,033 to 2,643 s each on 16 vCPUs (AMD EPYC, Intel Xeon).", "HSE06 levels in VASP, 4 runs (133 to 134 atoms): 128 to 177 s each on 16 vCPUs (AMD EPYC, Intel Xeon).", "r²SCAN optical spectrum in VASP, 4 runs (133 to 134 atoms): 441 to 820 s each on 16 vCPUs (AMD EPYC, Intel Xeon)."]}